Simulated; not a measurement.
{"formula": "Ba2CuSn2F14", "space_group": "C2/c", "property": "effective masses", "method": {"name": "r²SCAN without spin–orbit coupling or phonons, as the bare bands' conductivity masses, averaged over each edge's carriers at 300 K", "program": "The DFT code and BoltzTraP2 26.3.1"}, "notes": ["A carrier's mass is the harmonic mean over directions.", "The distance to the next band is the least at one k-point, among the states within 0.1 eV of the edge.", "A density-of-states mass is that of one band with both spins which would hold as many carriers.", "Spin–orbit coupling splits a degenerate valence top, and can make the holes' density-of-states mass lighter.", "The moments are held in their order, which a real crystal may have lost at 300 K. Another order, even of nearly the same energy, can halve or double a heavy mass.", "Values are capped at 50 mₑ. A heavier mass is only rough, and the interpolation's noise can make it far too light.", "Coordinates of k are in the reciprocal axes of the conventional cell.", "The remaining notes are on the crystal's structure and ground state.", "r²SCAN can choose the wrong magnetic order, or give one to a crystal that really has none."], "caution": "Some of these results are doubtful; see the notes after them.", "structure": {"cell": {"a": 14.307, "b": 5.305, "c": 15.385, "beta": 91.82}, "sites": [["Ba", "8f", 0.1795, 0.4236, 0.1263], ["Cu", "4a", 0, 0, 0], ["Sn", "8f", 0.1203, 0.4743, 0.3728], ["F", "8f", 0.0071, 0.4294, 0.6566], ["F", "8f", 0.0569, 0.0795, 0.1031], ["F", "8f", 0.082, 0.3082, 0.4842], ["F", "8f", 0.1302, 0.1881, 0.2952], ["F", "8f", 0.1403, 0.2215, 0.9481], ["F", "8f", 0.1802, 0.3269, 0.7798], ["F", "8f", 0.2497, 0.104, 0.5854]], "relaxed_in": "r²SCAN", "starting_structure": "a calculated one from the Materials Project"}, "values": {"electron_mass_mₑ": 24, "electron_masses_by_direction_mₑ": {"along b": 8.2, "at 14° from [10−1]": "over 50", "at 18° from [101]": "over 50"}, "electron_density_of_states_mass_mₑ": 10, "effective_density_of_conduction_states_at_300_K_per_cm3": 8.4e+20, "conduction_bottom_at": "zone-boundary point k = (1, 0, 0)", "distance_to_the_next_conduction_band_of_its_spin_eV": 0.0, "distance_to_the_conduction_bottom_of_the_other_spin_eV": 1.82, "hole_mass_mₑ": "over 50", "hole_masses_by_direction_mₑ": {"along b": 34, "along a": "over 50", "normal to the ab plane": "over 50"}, "hole_density_of_states_mass_mₑ": 16, "effective_density_of_valence_states_at_300_K_per_cm3": 1.6e+21, "valence_top_at": "zone-boundary point k = (1, 0, 0)", "distance_to_the_next_valence_band_of_its_spin_eV": 0.0, "distance_to_the_valence_top_of_the_other_spin_eV": 0.41}, "ground_state": {"method": "r²SCAN", "program": "dft", "energy_above_hull_meV_per_atom": 65, "magnetic_order": "ferromagnetic", "kind_of_order_is_decided_in_this_method": false}, "notes_on_the_results": {"notes": ["Electrons, whose edge lies at the zone-boundary point k = (1, 0, 0): 8.22 mₑ along b, 490 at 14° from [10−1] and 910 at 18° from [101], with a harmonic mean of 24.0. Their density-of-states mass, that of one band with both spins which would hold as many carriers as all their valleys do, is 10.4 mₑ. At the edge's own wavevector, the next band of its spin lies 0.01 eV higher. Among the states within 0.1 eV of the edge, that vertical distance falls to zero. The other spin's edge lies about 1.82 eV higher.", "Holes, whose edge lies at the zone-boundary point k = (1, 0, 0): 34.3 mₑ along b, 750 along a and 73000 normal to the ab plane, with a harmonic mean of 98. Their density-of-states mass, that of one band with both spins which would hold as many carriers as all their valleys do, is 16.0 mₑ. Two bands of one spin meet at the edge, to within 5 meV. The other spin's edge lies about 0.41 eV lower.", "HSE06 puts the conduction bottom at Γ, so the electrons' masses may differ from these.", "HSE06 puts the valence top at Γ, so the holes' masses may differ from these.", "The gap of these bands, 2.13 eV, is well under HSE06's, 5.27, but HSE06 can overstate the gaps of such compounds, so either may be the nearer.", "The remaining notes are on the crystal's structure and ground state.", "The magnetic order is undecided, since the lowest states are too close to rank with confidence.", "Without a U, the gap in r²SCAN of a compound with moments on an open d shell can be several times too narrow."], "on_the_method": {"known_error": "We have no test on magnets or on bands as narrow as its electrons' and holes', whose masses depend strongly on the functional, and whose real carriers often hop as small polarons."}}, "run_times": {"this_property": ["r²SCAN single point with band energies, 6 runs (38 atoms, 80 k-points, spin-polarised): from 53 s (bands at 80 k-points) to 2.9 min (bands at 160 k-points) on 16 vCPUs (AMD EPYC), summing to 12 min.", "BoltzTraP2, band interpolation and Boltzmann transport (38 atoms, 8 bands, 90 irreducible k-points): 3 s on 4 vCPUs (Intel Xeon).", "Together these used 3.2 vCPU-hours."]}}